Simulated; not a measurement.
{"title": "The residual resistivity of NiAl (CsCl type) with In on sites of Al, 6.1 for each 100 of all its sites, which is 12% of its Al sites", "composition, at.%": {"Ni": 50.0, "Al": 43.9, "In": 6.1}, "the perfect crystal": "NiAl (CsCl type), Pm-3m (221)", "series": ["The residual resistivity of NiAl (CsCl type) with In on sites of Al", "The residual resistivity of NiAl (CsCl type) with defects, about 6 for each 100 of all the crystal's sites", "The residual resistivity of aluminides with In on sites of Al, about 6 for each 100 of all the crystal's sites"], "method": "The Kubo–Greenwood formula, summed by our own script on the levels and velocities of plane-wave PAW DFT in VASP 6.6.1, in r²SCAN, PBEsol and LDA, all on structures that PBEsol relaxed at 400 eV on 2×2×2 k-points. Each method has one self-consistent run on each cell, on 8 other inequivalent k-points, at 400 eV, with a Gaussian smearing of 0.1 eV and the PBE PAW datasets Al, Ni and In. These cells have no spin, since PBEsol, begun with parallel moments, had kept none over 0.15 μB by the end of its relaxation, though its iterations can lose weak ones. A periodic cell conducts perfectly by itself, so each one's conductivity, as a mean over directions, was summed with an added scattering rate η of 0.1 to 0.5 eV (a Lorentzian's half width), and fitted to 1/(ρ + aη) + cη. The result is the cells' mean ρ, and the extrapolation is our own. The atoms are at rest, so it leaves out phonons, as well as grain boundaries, surfaces, spin–orbit coupling and localisation beyond the cell.", "structures found by": "Three supercells of different shapes each had 106 Ni and 106 Al sites. In each, 13 random Al atoms were replaced by In. Each cell was shaken and relaxed on the learned potential PET-MAD, and PBEsol then relaxed its atoms and its cell. The disorder is frozen in, and wasn't annealed. We didn't calculate whether the crystal would hold so much, or would hold it in this form, so a real film may instead have other defects, clusters or a second phase.", "our tests": "We compared about 680 of our results with about 3 defects for each 100 sites, in PBEsol, with the dilute limit by another method and program, which they needn't match exactly. In hosts with ample carriers, about 530 defects with no spin gave a median of 0.99 times that limit, with four fifths between 0.78 and 1.22 times, and all between 0.3 and 2.5. Another 70 weak scatterers, whose limit is under 5 µΩ·cm, gave 0.8 to 2.3 times, and 34 that were run with spin 0.2 to 1.9. In semimetals and other hosts with few carriers, 46 gave 0.1 to 3.3 times. That leaves out the cases that we call unresolved and ten whose guests lay in another place, and no larger amount was compared. The functionals share these errors, so their spread is no bound on them.", "lab check": "This method narrowly passed its lab check on crystals. r²SCAN (or PBEsol, for three with moments) was off by a factor of 1.32 on average, where our limit for passing is 1.35, against the measured residual resistivities of 21 crystals with 2 to 26% of vacancies or solutes. It gave 0.6 to 1.3 times the measured value, but 3.5 times for one nitride whose perfect crystal is unstable. It put in the right order all ten pairs that differ only in amount, and whose measured values differ by over 20%. None had interstitials or exchanged atoms, and none was of NiAl, TiN, Ru, Mo, Rh or Ir.", "doubts": ["The perfect crystal should give zero, but gives 0.31 µΩ·cm in r²SCAN, 0.32 µΩ·cm in PBEsol and 0.29 µΩ·cm in LDA, as the fit can take low transitions between a crystal's own bands for scattering. This value may be too high by about as much.", "Some of these results are doubtful; see the notes after them."], "the methods' range, as % of their mean": 0, "each element's rough share of the states at the Fermi level within the atoms' spheres, in r²SCAN, %": {"Ni": 88, "Al": 8, "In": 4}, "the first cell": {"vectors, Å": [[0.001, -11.595, 5.797], [2.885, -5.788, -11.573], [14.499, 2.903, 2.907]], "atoms, Å": [["Al", 4.28, -10.09, -7.18], ["Al", 4.33, -15.95, -4.3], ["Al", 4.3, -13.03, -4.29], ["Al", 4.32, -13.03, -1.46], ["Al", 4.31, -10.11, -4.31], ["Al", 4.31, -10.11, -1.46], ["Al", 4.37, -10.18, 1.42], ["Al", 4.38, -10.19, 4.39], ["Al", 4.28, -7.26, -7.17], ["Al", 4.3, -7.24, -4.32], ["Al", 4.32, -7.23, -1.48], ["Al", 4.37, -7.23, 4.39], ["Al", 4.28, -4.38, -7.22], ["Al", 4.28, -4.35, -4.35], ["Al", 4.32, -4.36, -1.49], ["Al", 7.25, -10.09, -7.16], ["Al", 4.3, -13.04, 1.43], ["Al", 4.34, -1.45, -1.44], ["Al", 4.37, -1.43, 1.47], ["Al", 7.24, -16.01, -4.28], ["Al", 7.24, -13.06, -1.46], ["Al", 7.25, -10.07, -4.3], ["Al", 7.23, -10.13, -1.47], ["Al", 7.23, -10.11, 1.4], ["Al", 7.24, -10.2, 4.36], ["Al", 7.25, -7.24, -7.19], ["Al", 7.24, -7.25, -4.34], ["Al", 7.26, -7.23, -1.47], ["Al", 7.26, -7.21, 1.43], ["Al", 10.18, -13.02, -4.27], ["Al", 7.25, -4.35, -7.24], ["Al", 7.26, -4.34, -1.45], ["Al", 7.28, -4.34, 1.46], ["Al", 10.19, -10.08, -7.2], ["Al", 7.24, -1.45, -1.44], ["Al", 7.25, -1.48, 1.48], ["Al", 10.19, -7.25, -7.22], ["Al", 10.14, -4.37, -10.07], ["Al", 10.19, -13.05, -1.45], ["Al", 10.18, -10.1, -4.34], ["Al", 10.17, -10.13, 1.43], ["Al", 10.19, -7.23, -4.33], ["Al", 10.17, -7.2, -1.42], ["Al", 10.15, -7.21, 1.45], ["Al", 10.18, -7.2, 4.36], ["Al", 13.07, -13.04, -4.31], ["Al", 10.2, -4.39, -7.24], ["Al", 10.21, -4.37, -4.36], ["Al", 10.18, -4.38, -1.43], ["Al", 10.16, -4.34, 1.45], ["Al", 10.17, -4.33, 4.36], ["Al", 10.2, -1.46, -4.38], ["Al", 10.16, -1.47, 1.48], ["Al", 13.06, -7.25, -7.23], ["Al", 10.16, 1.41, 1.49], ["Al", 13.03, -13.05, -1.43], ["Al", 13.06, -10.1, -4.32], ["Al", 13.08, -10.11, -1.42], ["Al", 13.04, -10.11, 1.45], ["Al", 13.07, -10.14, 4.35], ["Al", 13.07, -7.22, -4.34], ["Al", 13.06, -7.22, -1.42], ["Al", 13.06, -7.2, 1.47], ["Al", 13.01, -7.23, 4.35], ["Al", 13.03, -7.22, 7.24], ["Al", 13.05, -4.37, -7.23], ["Al", 13.05, -4.38, -4.33], ["Al", 13.05, -4.35, -1.43], ["Al", 13.04, -4.33, 1.46], ["Al", 13.02, -4.32, 4.35], ["Al", 15.89, -10.1, -4.3], ["Al", 13.07, -1.47, -4.34], ["Al", 13.08, -1.45, -1.45], ["Al", 13.05, -1.47, 1.45], ["Al", 13.03, -1.45, 4.34], ["Al", 13.04, 1.44, 1.46], ["Al", 15.9, -4.39, -7.22], ["Al", 15.92, -10.11, -1.4], ["Al", 15.93, -10.13, 1.47], ["Al", 1.43, -13.05, 1.44], ["Al", 15.91, -7.24, -4.29], ["Al", 15.91, -7.22, -1.4], ["Al", 1.42, -10.13, -1.47], ["Al", 1.43, -10.2, 4.38], ["Al", 15.9, -4.37, -4.29], ["Al", 15.91, -4.34, -1.42], ["Al", 1.4, -7.23, -1.48], ["Al", 1.4, -7.19, 1.43], ["Al", 15.91, -1.44, -4.28], ["Al", 1.42, -4.34, -4.35], ["Al", 1.41, -4.34, -1.49], ["Al", 1.4, -4.36, 1.45], ["Al", 1.43, -1.45, -1.5], ["Ni", 17.31, -8.62, -5.8], ["Ni", 14.47, -8.71, 8.59], ["Ni", 2.86, -14.49, -5.76], ["Ni", 2.9, -14.45, -2.83], ["Ni", 2.82, -11.53, -5.69], ["Ni", 2.87, -11.58, -2.88], ["Ni", 2.92, -11.62, -0.06], ["Ni", 2.96, -11.64, 2.94], ["Ni", 2.79, -8.74, -8.61], ["Ni", 2.83, -8.7, -5.73], ["Ni", 2.86, -8.68, -2.9], ["Ni", 2.86, -8.65, -0.13], ["Ni", 3.01, -8.79, 3.02], ["Ni", 2.84, -5.83, -8.54], ["Ni", 2.84, -5.81, -5.76], ["Ni", 2.85, -5.79, -2.92], ["Ni", 2.76, -5.78, -0.11], ["Ni", 2.84, -5.68, 2.99], ["Ni", 2.86, -2.88, -5.79], ["Ni", 2.87, -2.88, -2.92], ["Ni", 2.86, -2.9, -0.15], ["Ni", 2.95, 0.0, -0.03], ["Ni", 5.79, -14.65, -5.75], ["Ni", 5.71, -14.57, -2.83], ["Ni", 5.77, -11.42, -5.74], ["Ni", 5.73, -11.51, -2.86], ["Ni", 5.73, -11.53, -0.1], ["Ni", 5.75, -11.57, 2.93], ["Ni", 5.78, -8.67, -8.51], ["Ni", 5.76, -8.66, -5.75], ["Ni", 5.78, -8.66, -2.9], ["Ni", 5.83, -8.72, -0.07], ["Ni", 5.79, -8.82, 2.92], ["Ni", 5.82, -8.86, 5.85], ["Ni", 5.82, -5.79, -8.59], ["Ni", 5.7, -5.86, -5.81], ["Ni", 5.72, -5.84, -2.86], ["Ni", 5.89, -5.79, -0.1], ["Ni", 5.86, -5.69, 2.99], ["Ni", 5.65, -2.91, -5.9], ["Ni", 5.68, -2.9, -2.82], ["Ni", 5.85, -2.84, -0.06], ["Ni", 5.86, -2.84, 2.98], ["Ni", 5.81, -0.04, 0.04], ["Ni", 8.76, -14.56, -2.82], ["Ni", 8.71, -11.43, -5.74], ["Ni", 8.71, -11.57, -2.88], ["Ni", 8.71, -11.6, -0.03], ["Ni", 8.65, -11.52, 2.81], ["Ni", 8.73, -8.65, -5.75], ["Ni", 8.67, -8.6, -2.93], ["Ni", 8.65, -8.62, 0.03], ["Ni", 8.69, -8.69, 2.75], ["Ni", 8.71, -8.72, 5.97], ["Ni", 8.7, -5.83, -8.64], ["Ni", 8.79, -5.86, -5.83], ["Ni", 8.78, -5.83, -2.85], ["Ni", 8.7, -5.78, 0.0], ["Ni", 8.76, -5.74, 2.86], ["Ni", 8.83, -2.92, -5.89], ["Ni", 8.79, -2.99, -2.87], ["Ni", 8.66, -2.94, 0.05], ["Ni", 8.73, -2.9, 2.9], ["Ni", 8.61, -0.02, 0.12], ["Ni", 11.63, -14.5, -2.86], ["Ni", 11.67, -11.53, -5.7], ["Ni", 11.68, -11.62, -2.91], ["Ni", 11.68, -11.64, 0.05], ["Ni", 11.71, -11.59, 2.8], ["Ni", 11.64, -8.67, -5.76], ["Ni", 11.68, -8.59, -2.92], ["Ni", 11.67, -8.59, 0.06], ["Ni", 11.64, -8.62, 2.85], ["Ni", 11.64, -8.65, 5.86], ["Ni", 11.62, -5.82, -8.67], ["Ni", 11.63, -5.81, -5.8], ["Ni", 11.63, -5.79, -2.88], ["Ni", 11.61, -5.78, 0.02], ["Ni", 11.59, -5.78, 2.9], ["Ni", 11.6, -5.78, 5.81], ["Ni", 11.63, -2.92, -5.8], ["Ni", 11.66, -2.96, -2.94], ["Ni", 11.66, -2.95, 0.06], ["Ni", 11.6, -2.9, 2.9], ["Ni", 11.71, -0.01, 0.09], ["Ni", 11.61, -0.02, 2.89], ["Ni", 14.43, -14.56, -2.92], ["Ni", 14.44, -11.52, -2.9], ["Ni", 14.45, -11.52, 0.08], ["Ni", 14.49, -11.58, 2.91], ["Ni", 14.49, -8.67, -5.78], ["Ni", 14.49, -8.67, -2.85], ["Ni", 14.49, -8.67, 0.03], ["Ni", 14.45, -8.72, 2.88], ["Ni", 14.43, -8.73, 5.84], ["Ni", 14.48, -5.8, -5.78], ["Ni", 14.48, -5.8, -2.85], ["Ni", 14.48, -5.78, 0.02], ["Ni", 14.44, -5.71, 2.87], ["Ni", 14.35, -5.75, 5.8], ["Ni", 14.43, -2.98, -5.72], ["Ni", 14.48, -2.91, -2.87], ["Ni", 14.48, -2.89, -0.01], ["Ni", 14.48, -2.88, 2.89], ["Ni", 14.48, 0.01, -0.01], ["Ni", 14.44, -0.05, 2.85], ["In", 4.34, -7.24, 1.46], ["In", 4.34, -4.29, 1.43], ["In", 7.23, -13.05, -4.33], ["In", 7.28, -7.26, 4.39], ["In", 7.23, -4.38, -4.37], ["In", 7.22, -13.07, 1.42], ["In", 10.2, -10.09, -1.44], ["In", 10.15, -10.11, 4.36], ["In", 10.17, -1.45, -1.44], ["In", 15.91, -13.06, -1.4], ["In", 1.44, -10.12, 1.46], ["In", 4.33, -13.03, -7.2], ["In", 4.31, -7.26, -10.11]]}, "notes_on_the_results": {"doubts": ["In r²SCAN, PBEsol and LDA a higher range of η moves the value by over 20%."]}, "run_times": ["relaxations with the learned potential PET-MAD, and not DFT, 4 runs (212 atoms): 27 to 34 s each on 4 vCPUs (AMD EPYC, Intel Xeon).", "PBEsol test for moments, in VASP, 4 runs (212 atoms): 1,540 to 2,321 s each on 32 vCPUs (AMD EPYC, Intel Xeon).", "PBEsol relaxation, in VASP, 4 runs (212 atoms): 535 to 2,458 s each on 32 vCPUs (AMD EPYC).", "r²SCAN single point with optical matrix elements, in VASP, 6 runs (212 atoms): 2,485 to 4,125 s each on 32 vCPUs (AMD EPYC, Intel Xeon).", "PBEsol single point with optical matrix elements, in VASP, 6 runs (212 atoms): 1,665 to 6,933 s each on 32 vCPUs (AMD EPYC, Intel Xeon).", "LDA single point with optical matrix elements, in VASP, 6 runs (212 atoms): 1,342 to 3,003 s each on 32 vCPUs (AMD EPYC, Intel Xeon)."]}